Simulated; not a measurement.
{"formula": "Y5Ni6In11", "space_group": "Cmmm", "property": "relaxed structure and formation energy", "method": {"name": "r²SCAN", "program": "dft", "known_error": "On alloys and other crystals with few anions or none in our tests, it missed measured formation enthalpies by 0.05 eV per atom and volumes by 1.5% on average. Its competing phases and elements may have used any of our builds. Put on one zero, their energies agreed within 0.13 meV per atom in nine of ten, but about one magnetic run in fifty ended in another state."}, "notes": ["A learned potential took the relaxation's first steps, and DFT finished it. No distortion of lower symmetry was looked for, except any that an order of spins or orbitals brings, so the crystal may be unstable against one.", "The hull is built from a list of measured and predicted phases of these elements, in the same method. Most of those were relaxed by a learned potential and then loosely by DFT, which in a few left the potential's cell as it was.", "In our tests the cohesive energies of 22 transition metals missed by 0.4 eV per atom on average, and a compound carries its elements' errors in proportion.", "The states at the Fermi level are averaged over about 0.1 eV.", "A label such as Y1 counts that element's sites, in the structure's order.", "The formation energy is relative to hcp Y (ferromagnetic in r²SCAN, unlike the real metal; the moments lower that metal by about 40 meV per Y atom), ferromagnetic fcc Ni and tetragonal In.", "Our list of phases has no other structure of this formula, so none was compared."], "structure": {"cell": {"a": 14.337, "b": 14.516, "c": 4.304}, "sites": [["Y", "2a", 0, 0, 0], ["Y", "8q", 0.1746, 0.3662, 0.5], ["Ni", "4g", 0.403, 0, 0], ["Ni", "8q", 0.1361, 0.0835, 0.5], ["In", "2c", 0.5, 0, 0.5], ["In", "4g", 0.2222, 0, 0], ["In", "4i", 0, 0.3426, 0], ["In", "4j", 0, 0.197, 0.5], ["In", "8p", 0.1579, 0.1939, 0]], "relaxed_in": "r²SCAN", "before_relaxation": {"source": "a guess, made by putting other elements into another crystal's structure, and relaxing or resizing it with learned potentials", "space_group": "Cmmm", "cell": {"a": 14.458, "b": 14.491, "c": 4.305}, "sites": [["Y", "2a", 0, 0, 0], ["Y", "8q", 0.1731, 0.3644, 0.5], ["Ni", "4g", 0.405, 0, 0], ["Ni", "8q", 0.1399, 0.083, 0.5], ["In", "2c", 0.5, 0, 0.5], ["In", "4g", 0.2247, 0, 0], ["In", "4i", 0, 0.341, 0], ["In", "4j", 0, 0.1912, 0.5], ["In", "8p", 0.1585, 0.1928, 0]]}}, "values": {"formation_energy_eV_per_atom": -0.488, "energy_above_hull_meV_per_atom": 19, "cohesive_energy_eV_per_atom": 3.89, "band_gap_eV": 0.0, "states_at_fermi_level_per_eV_per_atom": 0.41, "unenhanced_sommerfeld_coefficient_mJ_per_K2_per_mol_of_atoms": 0.96, "density_g_per_cm3": 7.64, "volume_Å3_per_atom": 20.36, "magnetic_order": "none", "dimensions_of_bonding": 3, "is_polar": false, "nearest_neighbours_Å": {"Ni–Ni": 2.42, "Ni–In": 2.55, "Y–Ni": 2.81}, "neighbours": {"Y1": "8 Ni at 3.15 Å and 10 In (2 at 3.19, 4 at 3.58 and 4 at 3.61 Å)", "Y2": "3 Ni (1 at 2.81 and 2 at 3.10 Å) and 10 In at 3.17 to 3.51 Å", "Ni1": "5 In (2 at 2.56, 1 at 2.59 and 2 at 2.68 Å), 1 Ni at 2.78 Å and 4 Y at 3.10 Å", "Ni2": "1 Ni at 2.42 Å, 5 In (1 at 2.55, 2 at 2.70 and 2 at 2.76 Å) and 3 Y (1 at 2.81 and 2 at 3.15 Å)", "In1": "4 Ni at 2.56 Å, 4 In at 3.14 Å and 4 Y at 3.17 Å", "In2": "5 Ni (1 at 2.59 and 4 at 2.76 Å), 2 In at 2.96 Å and 5 Y (1 at 3.19 and 4 at 3.25 Å)", "In3": "2 Ni at 2.68 Å (63° apart), 6 In (2 at 3.02, 2 at 3.13 and 2 at 3.14 Å) and 4 Y at 3.32 Å [distorted cuboctahedron]", "In4": "2 Ni at 2.55 Å (100° apart), 6 In (2 at 3.02 and 4 at 3.12 Å) and 4 Y (2 at 3.51 and 2 at 3.58 Å) [cuboctahedron]", "In5": "2 Ni at 2.70 Å, 5 In at 2.96 to 3.13 Å and 5 Y (2 at 3.31, 2 at 3.34 and 1 at 3.61 Å)"}, "shortest_distances_of_other_pairs_Å": {"Y–Y": 3.88}, "lowest_mixture_of_other_formulas": [{"formula": "YNiIn2", "space_group": "Cmcm", "share_of_atoms": 0.909, "formation_energy_eV_per_atom": -0.535, "structure_is_from": "the Materials Project"}, {"formula": "NiIn", "space_group": "P6/mmm", "share_of_atoms": 0.091, "formation_energy_eV_per_atom": -0.222, "structure_is_from": "the Materials Project"}], "energy_above_that_mixture_meV_per_atom": 19}, "notes_on_the_results": {"notes": ["The relaxed crystal is itself among the listed phases, one built by analogy with a form of Nd₅Ni₆In₁₁.", "No lower state came from starting with parallel or opposed spins."]}, "run_times": {"relaxation_and_ground_state": ["The learned potential PET-OMat, first guess at the structure, which DFT may not use (22 atoms): 10 s on 4 vCPUs (Intel Xeon).", "r²SCAN single point, 3 runs (22 atoms): from 24 s (90 k-points, light settings) to 65 s (24 k-points, spin-polarised) on 4 vCPUs (Intel Xeon), summing to 1.9 min.", "r²SCAN single point, 9 runs: from 13 s (22 atoms, 72 k-points, spin-polarised, light settings) to 83 s (44 atoms, 45 k-points, spin-polarised, light settings) on 16 vCPUs, summing to 6.1 min.", "r²SCAN relaxation (22 atoms, 80 k-points, 6 steps): 30 s on 16 vCPUs (Intel Xeon).", "r²SCAN single point with band energies (22 atoms, 96 k-points, bands at 112 k-points): 44 s on 16 vCPUs (Intel Xeon).", "Together these used 2.1 vCPU-hours."]}}